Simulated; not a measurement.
{"material": "ZrSi on O-terminated diamond(111)", "family": "contacts to diamond", "design": {"semiconductor": "diamond", "face": "(111)", "contact": "ZrSi", "termination": "O"}, "name": "ZrSi on O-terminated diamond(111)", "semiconductor": "diamond", "semiconductor_face": "(111)", "contact": "ZrSi", "contact_structure": "FeB type", "contact_space_group": "Pnma", "spin": "none, so any magnetic order is left out", "terminating_element": "O", "segregated_element": null, "method": "Periodic cells of alternating semiconductor and contact, each with two interfaces and its own orientation of the contact, which takes the strain. The learned potential PET-MAD chose each cell's endings and arrangement. Our DFT code then relaxed all but the semiconductor's middle in r²SCAN (PAW, 480 eV). A barrier joins r²SCAN's Fermi level to the bulk's HSE06 band edges through the electrostatic potential in that middle, with spin–orbit coupling in the valence edge. It and the interface energy are means of the cell's two interfaces. The interface energy is against the bulk semiconductor and the strained contact, whose strain energy is the learned potential's, at the chemical potentials given, which are in the middle of any range that is left free, and against the pure element for any added atoms. That with no reservoir has each cell at the potentials that favour it least, of those that the two crystals allow. A relaxation has settled once its forces are under 0.12 eV/Å and the next step promises under 0.03 eV, or once they are under 0.35 eV/Å and two steps have gained under 0.03 eV.", "check_against_measurements": {"summary": "This method failed its comparison with measurements on such contacts. Against published hole barriers of 38 contacts on bare or terminated diamond, it was 0.62 eV off (root mean square), and 0.31 eV too high on average. The difference between two contacts or terminations was 0.66 eV off, which ties with the 0.67 eV of predicting none. Compounds and interface energies are unchecked. That comparison came before terminated faces were made to keep their order, and a rerun of most of those cases was no better. The calculated gap is 5.30 eV, against a measured 5.47 (as quoted by Baumann and Nemanich, Journal of Applied Physics 83, 2072, 1998). So these values are this method's, and aren't known to be a real contact's.", "properties": {}}, "notes": ["with one cell, the barrier is that of the arrangement found, and another search could give a different one", "the interface energy includes the added atoms' binding, against their own gas or crystal, so it can be negative", "every interface is clean and at 0 K; the search lets the outer 3 to 4 Å of each crystal mix, which for a reactive metal can take up most or all of the contact, as that may be only 11 Å thick", "the search is short and can miss the lowest arrangement, and the barriers have no image lowering or band bending", "the k-mesh is shifted to leave out the zone's centre, so states at a band's very edge aren't sampled; a negative barrier means that the Fermi level lies in the band, and its size is rough", "VASP supplied the band edges' small steps from the k-mesh to the true extrema, and the spin–orbit shift", "each face has one terminating atom for each of its outer atoms, and the search favoured arrangements that keep that layer on it under the contact"], "electron_barrier_eV": 3.6, "hole_barrier_eV": 1.7, "hse06_band_gap_eV": 5.3, "interface_energy_J_per_m2": -4.51, "interface_energy_with_no_reservoir_J_per_m2": -4.03, "values_are": "means over the cells", "cells_without_a_result": 0, "barrier_standard_error_eV": 0.52, "barrier_standard_error_is": "from the 0.52 eV by which such a contact's cells usually scatter", "chemical_potentials_against_the_elements_eV": {"C": 0.0, "Zr": -0.99, "Si": -0.99}, "cells": [{"contact_face": "(001)", "contact_strains_percent": [-0.4, -6.7], "area_angstrom2": 49.4, "formula": "C198O18Si23Zr26", "electron_barrier_eV": 3.6, "hole_barrier_eV": 1.7, "interface_energy_J_per_m2": -4.51, "rough_electron_barriers_at_the_semiconductors_upper_and_lower_faces_from_the_field_in_its_middle_eV": [3.74, 3.46], "k_mesh": [4, 4, 1], "largest_force_eV_per_angstrom": 0.339, "relaxation_settled": true, "thickest_mixed_layer_angstrom": 0.0, "contact_atoms": 49, "contact_atoms_over_3.6_angstrom_from_the_semiconductors": 41, "structure_from_the_learned_potential": {"lattice_angstrom": [[7.553, 0.0, 0.0], [-3.777, 6.541, 0.0], [-2.788, -0.98, 43.001]], "species": ["Si", "Si", "Zr", "Zr", "Zr", "Si", "Si", "Zr", "Zr", "Zr", "Si", "O", "O", "O", "O", "O", "O", "O", "O", "O", "C", "C", "C", "C", "C", "C", "C", "C", "C", "C", "C", "C", "C", "C", "C", "C", "C", "C", "C", "C", "C", "C", "C", "C", "C", "C", "C", "C", "C", "C", "C", "C", "C", "C", "C", "C", "C", "C", "C", "C", "C", "C", "C", "C", "C", "C", "C", "C", "C", "C", "C", "C", "C", "C", "C", "C", "C", "C", "C", "C", "C", "C", "C", "C", "C", "C", "C", "C", "C", "C", "C", "C", "C", "C", "C", "C", "C", "C", "C", "C", "C", "C", "C", "C", "C", "C", "C", "C", "C", "C", "C", "C", "C", "C", "C", "C", "C", "C", "C", "C", "C", "C", "C", "C", "C", "C", "C", "C", "C", "C", "C", "C", "C", "C", "C", "C", "C", "C", "C", "C", "C", "C", "C", "C", "C", "C", "C", "C", "C", "C", "C", "C", "C", "C", "C", "C", "C", "C", "C", "C", "C", "C", "C", "C", "C", "C", "C", "C", "C", "C", "C", "C", "C", "C", "C", "C", "C", "C", "C", "C", "C", "C", "C", "C", "C", "C", "C", "C", "C", "C", "C", "C", "C", "C", "C", "C", "C", "C", "C", "C", "C", "C", "C", "C", "C", "C", "C", "C", "C", "C", "C", "C", "C", "C", "C", "C", "C", "C", "O", "O", "O", "O", "O", "O", "O", "O", "O", "Zr", "Zr", "Zr", "Zr", "Si", "Si", "Si", "Si", "Zr", "Zr", "Zr", "Zr", "Si", "Si", "Si", "Si", "Zr", "Zr", "Zr", "Zr", "Si", "Si", "Si", "Si", "Zr", "Zr", "Zr", "Zr", "Si", "Si", "Si", "Si", "Zr", "Zr", "Zr", "Zr", "Si", "Si"], "cartesian_positions_angstrom": [[5.935, 2.142, -16.287], [2.143, 2.144, -16.174], [4.023, 0.282, -16.061], [0.286, 0.212, -16.015], [2.099, 4.592, -14.934], [0.186, 2.723, -14.838], [4.268, 3.026, -14.82], [-0.96, 4.864, -13.363], [2.33, 1.614, -13.29], [5.642, 1.168, -13.285], [3.694, 5.157, -12.793], [-1.26, 6.502, -11.998], [3.81, 2.15, -11.974], [2.525, 4.344, -11.97], [4.995, 4.392, -11.979], [7.53, 0.039, -11.964], [1.251, 6.507, -11.904], [0.034, 4.34, -11.869], [-1.228, 2.265, -11.869], [1.226, 2.192, -11.852], [3.785, 2.163, -10.562], [-1.264, 6.528, -10.56], [2.511, 4.359, -10.533], [1.255, 6.531, -10.525], [-2.527, 4.369, -10.52], [7.546, 0.015, -10.522], [0.012, 4.355, -10.495], [1.248, 2.183, -10.496], [-1.255, 2.198, -10.499], [3.771, 0.717, -10.028], [2.523, 2.907, -10.024], [3.768, 5.096, -10.01], [1.256, 0.722, -10.014], [5.027, 2.913, -10.016], [-1.262, 5.084, -10.019], [1.264, 5.085, -9.994], [6.292, 0.727, -10.008], [-0.001, 2.909, -9.969], [3.77, 0.724, -8.478], [3.774, 5.086, -8.468], [1.264, 5.085, -8.456], [2.525, 2.906, -8.476], [1.258, 0.718, -8.469], [5.029, 2.912, -8.469], [-1.263, 5.09, -8.471], [6.292, 0.728, -8.468], [-0.0, 2.91, -8.45], [2.52, 5.816, -7.952], [3.774, 3.633, -7.951], [2.516, 1.451, -7.961], [-0.002, 5.814, -7.958], [5.031, 1.454, -7.961], [-0.001, 1.452, -7.954], [-2.519, 5.811, -7.953], [-1.262, 3.636, -7.951], [1.264, 3.63, -7.949], [2.522, 5.815, -6.416], [3.776, 3.636, -6.412], [-0.004, 1.453, -6.418], [2.519, 1.454, -6.419], [-0.002, 5.816, -6.416], [5.028, 1.452, -6.418], [1.262, 3.631, -6.414], [-1.26, 3.635, -6.413], [-2.522, 5.811, -6.416], [1.26, 6.538, -5.907], [3.774, 2.182, -5.901], [1.257, 2.176, -5.907], [2.512, -0.001, -5.908], [-1.264, 2.178, -5.906], [5.036, 4.36, -5.897], [0.002, 4.362, -5.905], [2.516, 4.362, -5.901], [0.001, 0.002, -5.901], [5.034, 0.001, -4.366], [-1.26, 2.178, -4.364], [3.776, 2.18, -4.36], [2.517, 0.002, -4.367], [1.259, 2.178, -4.367], [-2.516, 4.362, -4.358], [3.775, 6.541, -4.362], [2.518, 4.361, -4.362], [-0.003, 4.358, -4.364], [5.035, 2.907, -3.85], [3.776, 5.088, -3.848], [6.292, 0.725, -3.849], [0.001, 2.904, -3.851], [-1.258, 5.092, -3.852], [1.259, 0.726, -3.852], [2.516, 2.906, -3.85], [1.257, 5.087, -3.852], [3.775, 0.726, -3.852], [5.036, 2.907, -2.313], [3.777, 5.088, -2.313], [6.294, 0.727, -2.313], [0.0, 2.907, -2.313], [-1.259, 5.088, -2.313], [1.259, 0.727, -2.313], [2.518, 2.907, -2.313], [1.259, 5.088, -2.313], [3.777, 0.727, -2.313], [-1.259, 3.634, -1.799], [-2.518, 5.814, -1.799], [0.0, 1.454, -1.799], [1.259, 3.634, -1.799], [0.0, 5.814, -1.799], [2.518, 1.454, -1.799], [3.777, 3.634, -1.799], [2.518, 5.814, -1.799], [5.036, 1.454, -1.799], [-1.259, 3.634, -0.257], [-2.518, 5.814, -0.257], [0.0, 1.454, -0.257], [1.259, 3.634, -0.257], [0.0, 5.814, -0.257], [2.518, 1.454, -0.257], [3.777, 3.634, -0.257], [2.518, 5.814, -0.257], [5.036, 1.454, -0.257], [0.0, 4.361, 0.257], [-1.259, 6.541, 0.257], [1.259, 2.18, 0.257], [2.518, 4.361, 0.257], [1.259, 6.541, 0.257], [3.777, 2.18, 0.257], [5.036, 4.361, 0.257], [0.0, 0.0, 0.257], [-1.259, 2.18, 0.257], [0.0, 4.361, 1.799], [-1.259, 6.541, 1.799], [1.259, 2.18, 1.799], [2.518, 4.361, 1.799], [1.259, 6.541, 1.799], [3.777, 2.18, 1.799], [5.036, 4.361, 1.799], [0.0, 0.0, 1.799], [-1.259, 2.18, 1.799], [1.259, 5.088, 2.313], [3.777, 0.727, 2.313], [2.518, 2.907, 2.313], [3.777, 5.088, 2.313], [6.294, 0.727, 2.313], [5.036, 2.907, 2.313], [-1.259, 5.088, 2.313], [1.259, 0.727, 2.313], [0.0, 2.907, 2.313], [1.26, 5.084, 3.852], [3.775, 0.723, 3.849], [2.519, 2.904, 3.851], [3.778, 5.086, 3.854], [6.295, 0.723, 3.85], [5.034, 2.908, 3.847], [-1.259, 5.086, 3.852], [1.257, 0.719, 3.85], [-0.002, 2.905, 3.852], [0.0, 5.812, 4.365], [1.26, 3.629, 4.366], [3.777, 3.632, 4.363], [5.034, 1.452, 4.361], [-1.261, 3.632, 4.364], [0.001, 1.452, 4.362], [-2.515, 5.81, 4.368], [2.517, 5.813, 4.366], [2.515, 1.449, 4.366], [3.778, 3.628, 5.9], [1.256, 3.626, 5.907], [0.003, 5.816, 5.906], [-1.26, 3.63, 5.902], [5.033, 1.453, 5.902], [-0.0, 1.454, 5.904], [2.523, 1.444, 5.908], [-2.522, 5.808, 5.909], [2.521, 5.808, 5.907], [3.776, 2.178, 6.422], [1.263, 6.542, 6.417], [2.521, 4.351, 6.414], [5.035, 4.353, 6.418], [-0.005, 4.358, 6.413], [6.292, 2.177, 6.417], [-1.262, 6.533, 6.42], [1.264, 2.172, 6.419], [-3.777, 6.542, 6.424], [2.521, 4.355, 7.948], [5.033, 4.353, 7.955], [-0.008, 4.357, 7.946], [5.034, 0.003, 7.954], [3.776, 2.179, 7.958], [6.294, 2.179, 7.954], [2.514, 0.003, 7.964], [1.257, 2.175, 7.964], [-0.0, 0.002, 7.969], [1.257, 5.082, 8.438], [-1.268, 5.086, 8.468], [2.52, 2.898, 8.471], [3.783, 5.084, 8.467], [-0.004, 2.901, 8.473], [5.037, 2.897, 8.479], [3.774, 0.734, 8.48], [6.292, 0.736, 8.475], [1.257, 0.728, 8.492], [1.257, 5.082, 9.942], [-1.267, 5.081, 10.005], [2.521, 2.901, 10.014], [3.785, 5.084, 10.003], [-0.0, 2.908, 10.017], [5.032, 2.9, 10.023], [3.786, 0.731, 10.03], [6.293, 0.728, 10.025], [1.252, 0.734, 10.057], [0.01, 5.801, 10.467], [2.505, 5.798, 10.468], [1.263, 3.646, 10.488], [-1.262, 3.632, 10.526], [3.775, 3.636, 10.527], [-2.516, 5.819, 10.554], [2.516, 1.453, 10.578], [-0.003, 1.462, 10.578], [5.042, 1.443, 10.574], [0.06, 5.764, 11.816], [2.456, 5.765, 11.818], [1.259, 3.702, 11.853], [-1.243, 3.645, 11.915], [3.761, 3.646, 11.914], [2.519, 1.481, 12.023], [-2.52, 5.817, 11.987], [5.041, 1.418, 11.993], [-0.001, 1.48, 12.024], [5.032, 2.968, 13.219], [3.429, 6.35, 13.301], [-0.913, 6.346, 13.302], [1.259, 2.628, 13.39], [-0.591, 4.118, 14.971], [3.103, 4.122, 14.969], [3.15, 1.403, 15.678], [-0.632, 1.406, 15.678], [-2.521, 5.796, 16.001], [1.256, 5.804, 16.005], [3.141, 3.56, 17.556], [-0.627, 3.56, 17.559], [5.032, 1.698, 17.33], [1.255, 1.69, 17.348], [-2.522, 5.027, 18.708], [1.255, 5.031, 18.708], [6.92, 0.335, 18.719], [3.145, 0.334, 18.717], [5.033, 2.577, 20.088], [1.254, 2.578, 20.09], [3.144, 4.463, 20.168], [-0.634, 4.463, 20.172], [-0.633, 1.184, 21.398], [3.143, 1.183, 21.389], [-2.522, 5.859, 21.458], [1.256, 5.859, 21.46], [3.142, 3.612, 22.798], [-0.632, 3.614, 22.814], [5.033, 1.748, 22.82], [1.253, 1.745, 22.822], [-2.537, 5.021, 24.135], [1.269, 5.014, 24.146], [6.915, 0.344, 24.149], [3.148, 0.333, 24.118], [5.045, 2.565, 25.46], [1.24, 2.574, 25.463], [3.151, 4.427, 25.574], [-0.642, 4.475, 25.527]]}, "structure_relaxed_in_r2scan": {"lattice_angstrom": [[7.553, 0.0, 0.0], [-3.777, 6.541, 0.0], [-2.759, -0.976, 43.112]], "species": ["Si", "Si", "Zr", "Zr", "Zr", "Si", "Si", "Zr", "Zr", "Zr", "Si", "O", "O", "O", "O", "O", "O", "O", "O", "O", "C", "C", "C", "C", "C", "C", "C", "C", "C", "C", "C", "C", "C", "C", "C", "C", "C", "C", "C", "C", "C", "C", "C", "C", "C", "C", "C", "C", "C", "C", "C", "C", "C", "C", "C", "C", "C", "C", "C", "C", "C", "C", "C", "C", "C", "C", "C", "C", "C", "C", "C", "C", "C", "C", "C", "C", "C", "C", "C", "C", "C", "C", "C", "C", "C", "C", "C", "C", "C", "C", "C", "C", "C", "C", "C", "C", "C", "C", "C", "C", "C", "C", "C", "C", "C", "C", "C", "C", "C", "C", "C", "C", "C", "C", "C", "C", "C", "C", "C", "C", "C", "C", "C", "C", "C", "C", "C", "C", "C", "C", "C", "C", "C", "C", "C", "C", "C", "C", "C", "C", "C", "C", "C", "C", "C", "C", "C", "C", "C", "C", "C", "C", "C", "C", "C", "C", "C", "C", "C", "C", "C", "C", "C", "C", "C", "C", "C", "C", "C", "C", "C", "C", "C", "C", "C", "C", "C", "C", "C", "C", "C", "C", "C", "C", "C", "C", "C", "C", "C", "C", "C", "C", "C", "C", "C", "C", "C", "C", "C", "C", "C", "C", "C", "C", "C", "C", "C", "C", "C", "C", "C", "C", "C", "C", "C", "C", "C", "C", "O", "O", "O", "O", "O", "O", "O", "O", "O", "Zr", "Zr", "Zr", "Zr", "Si", "Si", "Si", "Si", "Zr", "Zr", "Zr", "Zr", "Si", "Si", "Si", "Si", "Zr", "Zr", "Zr", "Zr", "Si", "Si", "Si", "Si", "Zr", "Zr", "Zr", "Zr", "Si", "Si", "Si", "Si", "Zr", "Zr", "Zr", "Zr", "Si", "Si"], "cartesian_positions_angstrom": [[5.912, 2.186, -16.314], [2.137, 2.191, -16.171], [4.022, 0.319, -16.094], [0.258, 0.26, -16.086], [2.111, 4.645, -14.938], [0.203, 2.74, -14.853], [4.233, 3.023, -14.845], [-0.952, 4.833, -13.4], [2.343, 1.578, -13.276], [5.648, 1.173, -13.272], [3.662, 5.132, -12.792], [-1.266, 6.494, -12.004], [3.825, 2.136, -11.989], [2.511, 4.334, -11.95], [4.988, 4.396, -11.998], [7.517, 0.035, -11.973], [1.25, 6.501, -11.901], [0.04, 4.338, -11.891], [-1.217, 2.263, -11.87], [1.226, 2.195, -11.87], [3.784, 2.164, -10.576], [-1.26, 6.532, -10.574], [2.513, 4.354, -10.539], [1.26, 6.532, -10.531], [-2.527, 4.369, -10.542], [7.541, 0.012, -10.537], [0.01, 4.361, -10.516], [1.254, 2.185, -10.513], [-1.25, 2.198, -10.507], [3.775, 0.72, -10.038], [2.524, 2.907, -10.027], [3.769, 5.092, -10.023], [1.256, 0.722, -10.036], [5.029, 2.912, -10.037], [-1.265, 5.09, -10.04], [1.267, 5.084, -10.008], [6.293, 0.729, -10.011], [0.004, 2.913, -9.989], [3.771, 0.725, -8.487], [3.776, 5.09, -8.481], [1.261, 5.084, -8.473], [2.524, 2.904, -8.48], [1.258, 0.718, -8.486], [5.029, 2.912, -8.487], [-1.263, 5.087, -8.486], [6.297, 0.728, -8.475], [0.002, 2.912, -8.47], [2.517, 5.815, -7.962], [3.777, 3.636, -7.965], [2.515, 1.45, -7.971], [-0.002, 5.812, -7.97], [5.034, 1.455, -7.973], [0.002, 1.456, -7.963], [-2.518, 5.812, -7.963], [-1.261, 3.634, -7.966], [1.261, 3.632, -7.959], [2.515, 5.814, -6.422], [3.775, 3.631, -6.423], [0.002, 1.449, -6.423], [2.516, 1.451, -6.427], [-0.001, 5.812, -6.427], [5.033, 1.451, -6.428], [1.263, 3.633, -6.422], [-1.264, 3.633, -6.425], [-2.516, 5.815, -6.422], [1.256, 6.54, -5.909], [3.775, 2.176, -5.91], [1.259, 2.179, -5.909], [2.52, -0.001, -5.907], [-1.259, 2.178, -5.914], [5.033, 4.361, -5.91], [-0.002, 4.358, -5.913], [2.519, 4.36, -5.905], [-0.001, -0.004, -5.91], [5.036, 0.0, -4.366], [-1.26, 2.178, -4.37], [3.778, 2.182, -4.367], [2.515, -0.002, -4.365], [1.257, 2.177, -4.367], [-2.519, 4.363, -4.37], [3.777, 6.539, -4.37], [2.52, 4.362, -4.365], [-0.002, 4.361, -4.371], [5.037, 2.911, -3.854], [3.778, 5.089, -3.852], [6.297, 0.725, -3.854], [-0.001, 2.907, -3.855], [-1.26, 5.086, -3.853], [1.257, 0.725, -3.853], [2.516, 2.907, -3.854], [1.258, 5.085, -3.855], [3.775, 0.726, -3.855], [5.036, 2.907, -2.313], [3.777, 5.088, -2.313], [6.294, 0.727, -2.313], [0.0, 2.907, -2.313], [-1.259, 5.088, -2.313], [1.259, 0.727, -2.313], [2.518, 2.907, -2.313], [1.259, 5.088, -2.313], [3.777, 0.727, -2.313], [-1.259, 3.634, -1.799], [-2.518, 5.814, -1.799], [0.0, 1.454, -1.799], [1.259, 3.634, -1.799], [0.0, 5.814, -1.799], [2.518, 1.454, -1.799], [3.777, 3.634, -1.799], [2.518, 5.814, -1.799], [5.036, 1.454, -1.799], [-1.259, 3.634, -0.257], [-2.518, 5.814, -0.257], [0.0, 1.454, -0.257], [1.259, 3.634, -0.257], [0.0, 5.814, -0.257], [2.518, 1.454, -0.257], [3.777, 3.634, -0.257], [2.518, 5.814, -0.257], [5.036, 1.454, -0.257], [0.0, 4.361, 0.257], [-1.259, 6.541, 0.257], [1.259, 2.18, 0.257], [2.518, 4.361, 0.257], [1.259, 6.541, 0.257], [3.777, 2.18, 0.257], [5.036, 4.361, 0.257], [0.0, 0.0, 0.257], [-1.259, 2.18, 0.257], [0.0, 4.361, 1.799], [-1.259, 6.541, 1.799], [1.259, 2.18, 1.799], [2.518, 4.361, 1.799], [1.259, 6.541, 1.799], [3.777, 2.18, 1.799], [5.036, 4.361, 1.799], [0.0, 0.0, 1.799], [-1.259, 2.18, 1.799], [1.259, 5.088, 2.313], [3.777, 0.727, 2.313], [2.518, 2.907, 2.313], [3.777, 5.088, 2.313], [6.294, 0.727, 2.313], [5.036, 2.907, 2.313], [-1.259, 5.088, 2.313], [1.259, 0.727, 2.313], [0.0, 2.907, 2.313], [1.262, 5.085, 3.856], [3.776, 0.721, 3.853], [2.517, 2.905, 3.854], [3.776, 5.083, 3.855], [6.295, 0.726, 3.854], [5.036, 2.905, 3.852], [-1.258, 5.086, 3.856], [1.259, 0.725, 3.854], [0.003, 2.897, 3.854], [0.002, 5.811, 4.372], [1.258, 3.63, 4.366], [3.777, 3.628, 4.366], [5.034, 1.451, 4.365], [-1.256, 3.629, 4.36], [0.0, 1.447, 4.376], [-2.519, 5.813, 4.369], [2.52, 5.815, 4.369], [2.519, 1.451, 4.368], [3.776, 3.625, 5.906], [1.263, 3.628, 5.909], [-0.004, 5.808, 5.915], [-1.263, 3.633, 5.9], [5.038, 1.454, 5.906], [-0.001, 1.447, 5.919], [2.515, 1.454, 5.911], [-2.512, 5.812, 5.913], [2.516, 5.815, 5.912], [3.778, 2.174, 6.424], [1.255, 6.544, 6.422], [2.524, 4.358, 6.42], [5.032, 4.355, 6.421], [-0.004, 4.349, 6.419], [6.294, 2.182, 6.423], [-1.258, 6.545, 6.431], [1.256, 2.176, 6.43], [-3.773, 6.534, 6.429], [2.525, 4.354, 7.956], [5.032, 4.356, 7.961], [-0.003, 4.361, 7.955], [5.031, 0.005, 7.963], [3.778, 2.187, 7.966], [6.297, 2.176, 7.964], [2.519, -0.002, 7.978], [1.256, 2.179, 7.975], [0.002, 0.007, 7.975], [1.263, 5.082, 8.444], [-1.271, 5.082, 8.477], [2.518, 2.9, 8.484], [3.784, 5.09, 8.473], [-0.005, 2.907, 8.482], [5.042, 2.9, 8.487], [3.774, 0.742, 8.485], [6.292, 0.733, 8.489], [1.262, 0.729, 8.499], [1.26, 5.084, 9.945], [-1.265, 5.088, 10.017], [2.524, 2.91, 10.029], [3.784, 5.087, 10.013], [-0.007, 2.907, 10.028], [5.036, 2.904, 10.033], [3.78, 0.735, 10.037], [6.29, 0.737, 10.04], [1.26, 0.733, 10.066], [0.014, 5.803, 10.47], [2.506, 5.804, 10.467], [1.257, 3.645, 10.498], [-1.262, 3.64, 10.544], [3.78, 3.64, 10.543], [-2.518, 5.823, 10.569], [2.518, 1.464, 10.582], [0.002, 1.462, 10.582], [5.034, 1.448, 10.589], [0.069, 5.753, 11.819], [2.449, 5.76, 11.815], [1.259, 3.702, 11.86], [-1.244, 3.653, 11.922], [3.762, 3.655, 11.92], [2.51, 1.488, 12.021], [-2.517, 5.832, 12.014], [5.037, 1.423, 12.007], [0.01, 1.49, 12.018], [5.031, 2.998, 13.235], [3.402, 6.398, 13.264], [-0.884, 6.402, 13.264], [1.248, 2.686, 13.427], [-0.614, 4.181, 14.985], [3.106, 4.191, 14.971], [3.167, 1.459, 15.729], [-0.633, 1.482, 15.711], [-2.507, 5.849, 16.034], [1.278, 5.832, 16.042], [3.144, 3.598, 17.559], [-0.63, 3.594, 17.564], [5.041, 1.744, 17.336], [1.275, 1.736, 17.357], [-2.51, 5.063, 18.72], [1.264, 5.061, 18.725], [6.923, 0.384, 18.74], [3.156, 0.379, 18.753], [5.043, 2.58, 20.109], [1.275, 2.583, 20.116], [3.156, 4.495, 20.184], [-0.621, 4.486, 20.187], [-0.621, 1.203, 21.44], [3.151, 1.204, 21.437], [-2.5, 5.87, 21.509], [1.267, 5.871, 21.513], [3.144, 3.668, 22.839], [-0.628, 3.666, 22.85], [5.042, 1.786, 22.868], [1.264, 1.778, 22.877], [-2.53, 5.056, 24.188], [1.279, 5.041, 24.195], [6.909, 0.4, 24.227], [3.155, 0.379, 24.191], [5.063, 2.568, 25.539], [1.262, 2.584, 25.541], [3.162, 4.455, 25.664], [-0.631, 4.497, 25.603]]}}], "notes_on_the_results": {"notes": ["the search could add or remove atoms at the chemical potentials given, as if from a reservoir, and the interface energy includes what that gained; had the two crystals been their only source, with pure elements left over, the same cells would give −4.03 J/m², or less if those elements reacted in turn"]}, "run_times": ["structure search with the learned potential PET-MAD (265 atoms): 1,919 s on 16 vCPUs (AMD EPYC).", "r²SCAN relaxation in our DFT code (265 atoms): 311 s on 16 vCPUs (AMD EPYC).", "r²SCAN single point in our DFT code (265 atoms): 1,514 s on 16 vCPUs (Intel Xeon)."]}